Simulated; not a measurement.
{"material": "Hf₅Si₃ on InGaAs₂(001)", "family": "metallic compounds on III–V and II–VI semiconductors", "design": {"semiconductor": "InGaAs2", "face": "(001)", "contact": "Hf5Si3"}, "name": "Hf₅Si₃ on InGaAs₂(001)", "semiconductor": "InGaAs2", "semiconductor_face": "(001)", "contact": "Hf5Si3", "contact_structure": "Mn₅Si₃ type", "contact_space_group": "P6_3/mcm", "spin": "none, so any magnetic order is left out", "terminating_element": null, "segregated_element": null, "method": "Periodic cells of alternating semiconductor and contact, each with two interfaces and its own orientation of the contact, which takes the strain. The learned potential PET-MAD chose each cell's endings and arrangement. Our DFT code then relaxed all but the semiconductor's middle in r²SCAN (with that build's own PAW datasets, at 480 eV). That build's own runs of the bulk crystals set its energies and levels against tables of the crystals' lattices, energies of formation and HSE06 band edges. Those tables and the comparison with measurements were made beforehand, with older builds of our DFT code. A barrier joins r²SCAN's Fermi level to the bulk's HSE06 band edges through the electrostatic potential in that middle, with spin–orbit coupling in the valence edge. It and the interface energy are means of the cell's two interfaces. The interface energy is against the bulk semiconductor and the strained contact, whose strain energy is the learned potential's, at the chemical potentials given, which are in the middle of any range that is left free, and against the pure element for any added atoms. That with no reservoir has each cell at the potentials that favour it least, of those that the two crystals allow with the difference between the two mixed elements held as given. A relaxation has settled once its forces are under 0.12 eV/Å and the next step promises under 0.03 eV, or once they are under 0.35 eV/Å and two steps have gained under 0.03 eV.", "check_against_measurements": {"summary": "This method failed its comparison with measurements on such contacts. Against 47 published barriers of cleanly laid contacts on III–V crystals, nearly all pure metals and two on an antimony-covered face, it was 0.30 eV off (root mean square), and 0.19 eV too low on average. The difference between two contacts on one crystal was 0.22 eV off, which is worse than the 0.17 eV of predicting none, though the difference between two semiconductors under one metal did beat that. These compounds, the ordered alloys and interface energies are unchecked. So these values are this method's, and aren't known to be a real contact's.", "properties": {}}, "notes": ["arsenic's chemical potential is against its layers as r²SCAN relaxed them, which lie much further apart than in grey arsenic", "every interface is clean and at 0 K; the search lets the outer 3 to 4 Å of each crystal mix, which for a reactive metal can take up most or all of the contact, as that may be only 11 Å thick", "the search is short and can miss the lowest arrangement, and the barriers have no image lowering or band bending", "the k-mesh is shifted to leave out the zone's centre, so states at a band's very edge aren't sampled; a negative barrier means that the Fermi level lies in the band, and its size is rough", "VASP supplied the band edges' small steps from the k-mesh to the true extrema, and the spin–orbit shift", "the two mixed elements' chemical potentials differ as the energies of formation of InAs and GaAs do, or as nearly as the contact allows", "InGaAs₂ is an ordered crystal, which stands for the alloy with equal parts"], "caution": "Some of these results are doubtful; see the notes after them.", "electron_barrier_eV": 0.08, "hole_barrier_eV": 0.44, "hse06_band_gap_eV": 0.52, "interface_energy_J_per_m2": 0.27, "interface_energy_with_no_reservoir_J_per_m2": 0.98, "values_are": "means over the cells", "cells_without_a_result": 0, "barrier_standard_error_eV": 0.16, "barrier_standard_error_is": "from the difference between a cell's two interfaces", "chemical_potentials_against_the_elements_eV": {"In": -0.36, "Ga": -0.49, "As": -0.36, "Hf": -0.63, "Si": -1.05}, "cells": [{"contact_face": "(11-21)", "contact_strains_percent": [-2.6, -3.5], "area_angstrom2": 86.3, "formula": "As45Ga20Hf49In20Si24", "electron_barrier_eV": 0.21, "hole_barrier_eV": 0.31, "interface_energy_J_per_m2": 0.21, "rough_electron_barriers_at_the_semiconductors_upper_and_lower_faces_from_the_field_in_its_middle_eV": [0.07, 0.35], "k_mesh": [4, 4, 1], "largest_force_eV_per_angstrom": 0.084, "relaxation_settled": true, "thickest_mixed_layer_angstrom": 2.3, "contact_atoms": 73, "contact_atoms_over_3.6_angstrom_from_the_semiconductors": 46, "structure_from_the_learned_potential": {"lattice_angstrom": [[4.154, 8.308, 0.0], [-8.308, 4.154, 0.0], [-1.927, -1.262, 39.874]], "species": ["Hf", "Hf", "Hf", "Hf", "Hf", "Hf", "Hf", "Si", "Si", "Si", "Hf", "Hf", "Si", "Hf", "Si", "Si", "Hf", "Hf", "Hf", "Hf", "Hf", "Hf", "As", "Hf", "As", "As", "As", "As", "Hf", "In", "In", "In", "In", "In", "As", "As", "As", "As", "As", "Ga", "Ga", "Ga", "Ga", "Ga", "As", "As", "As", "As", "As", "In", "In", "In", "In", "In", "As", "As", "As", "As", "As", "Ga", "Ga", "Ga", "Ga", "Ga", "As", "As", "As", "As", "As", "In", "In", "In", "In", "In", "As", "As", "As", "As", "As", "Ga", "Ga", "Ga", "Ga", "Ga", "As", "As", "As", "As", "As", "In", "In", "In", "In", "In", "As", "As", "As", "As", "As", "Ga", "Ga", "Ga", "Ga", "Ga", "As", "As", "As", "As", "Hf", "As", "Hf", "Hf", "Hf", "Hf", "Hf", "Hf", "Hf", "Si", "Si", "Si", "Hf", "Hf", "Si", "Si", "Si", "Hf", "Hf", "Hf", "Hf", "Hf", "Hf", "Hf", "Hf", "Si", "Si", "Si", "Hf", "Hf", "Si", "Si", "Si", "Hf", "Hf", "Hf", "Hf", "Hf", "Hf", "Hf", "Hf", "Si", "Si", "Si", "Hf", "Hf", "Si", "Si", "Si", "Hf"], "cartesian_positions_angstrom": [[-2.788, 5.024, -16.878], [0.354, 6.063, -16.876], [-1.783, 1.822, -16.849], [-6.839, 7.048, -16.842], [-4.951, 2.541, -16.804], [-4.741, 9.538, -16.808], [-7.624, 3.994, -15.902], [2.299, 7.412, -15.443], [-5.158, 4.928, -15.421], [-2.577, 9.626, -15.138], [-4.095, 7.358, -15.184], [0.006, 8.738, -15.138], [-1.537, 6.524, -15.018], [-0.653, 3.883, -15.009], [-3.16, 3.037, -14.924], [1.849, 4.679, -14.922], [-1.482, 1.204, -13.658], [-6.666, 6.427, -13.569], [-4.6, 10.084, -13.432], [-5.385, 2.855, -13.383], [0.491, 6.296, -13.265], [-2.969, 5.122, -13.194], [-7.653, 4.101, -12.904], [-2.056, 8.168, -12.824], [-4.489, 7.42, -12.483], [0.425, 8.954, -12.366], [-0.707, 3.6, -12.293], [-4.461, 4.109, -11.192], [-2.481, 2.312, -10.637], [1.708, 4.568, -11.038], [-2.056, 9.961, -10.329], [-1.993, 6.602, -10.287], [-6.163, 6.128, -9.905], [2.206, 7.424, -10.261], [-0.307, 2.005, -8.83], [-4.13, 10.46, -8.733], [0.115, 6.239, -8.728], [0.036, 10.293, -8.598], [-3.989, 6.271, -8.513], [-4.128, 4.116, -7.24], [-4.184, 8.391, -7.269], [-0.019, 0.023, -7.313], [-0.002, 4.104, -7.403], [0.003, 8.246, -7.23], [-6.243, 4.169, -5.934], [2.036, 4.15, -5.949], [2.09, 8.293, -5.9], [-2.034, 4.143, -5.93], [-2.091, 8.32, -5.907], [-2.077, 10.385, -4.323], [-6.231, 6.231, -4.323], [2.077, 6.231, -4.323], [-2.077, 2.077, -4.323], [-2.077, 6.231, -4.323], [-4.154, 2.077, -2.726], [-4.154, 6.231, -2.726], [-4.154, 10.385, -2.726], [-0.0, 2.077, -2.726], [-0.0, 6.231, -2.726], [-4.154, 4.154, -1.363], [-4.154, 8.308, -1.363], [0.0, 0.0, -1.363], [-0.0, 4.154, -1.363], [-0.0, 8.308, -1.363], [-6.231, 4.154, 0.0], [2.077, 4.154, 0.0], [2.077, 8.308, 0.0], [-2.077, 4.154, 0.0], [-2.077, 8.308, 0.0], [-2.077, 10.385, 1.597], [-6.231, 6.231, 1.597], [2.077, 6.231, 1.597], [-2.077, 2.077, 1.597], [-2.077, 6.231, 1.597], [-4.154, 2.077, 3.195], [-4.154, 6.231, 3.195], [-4.154, 10.385, 3.195], [-0.0, 2.077, 3.195], [-0.0, 6.231, 3.195], [-4.154, 4.154, 4.557], [-4.154, 8.308, 4.557], [0.0, 0.0, 4.557], [-0.0, 4.154, 4.557], [-0.0, 8.308, 4.557], [-6.218, 4.161, 5.985], [2.071, 4.047, 5.91], [2.077, 8.359, 5.87], [-2.085, 4.217, 5.963], [-2.071, 8.281, 5.929], [1.946, 6.216, 7.3], [-1.988, 2.103, 7.491], [-1.984, 10.338, 7.531], [-2.167, 6.286, 7.638], [-6.23, 6.205, 7.673], [-4.293, 10.292, 8.834], [0.028, 6.182, 9.067], [-4.013, 2.024, 9.159], [-0.033, 2.15, 9.273], [-4.173, 6.353, 9.41], [-4.058, 12.31, 10.205], [0.369, 8.166, 10.492], [-5.011, 8.706, 10.572], [-3.96, 4.108, 10.588], [0.379, 4.313, 10.656], [-2.053, 11.256, 11.176], [2.696, 7.215, 12.042], [-1.554, 7.49, 12.155], [-6.42, 5.918, 12.259], [-3.97, 6.65, 12.373], [-2.537, 2.457, 12.683], [1.84, 4.473, 12.963], [-3.008, 9.72, 13.049], [-1.448, 4.796, 13.162], [-4.801, 3.696, 13.29], [-0.356, 1.212, 13.38], [0.568, 8.488, 13.346], [2.926, 6.849, 14.736], [0.41, 6.043, 14.667], [-7.07, 3.554, 14.73], [-4.508, 8.345, 14.788], [-1.96, 7.507, 14.929], [-6.04, 6.158, 14.954], [-3.454, 5.278, 14.902], [-0.047, 3.294, 15.221], [-0.887, 9.926, 15.24], [-2.577, 2.572, 15.682], [-0.128, 0.591, 16.639], [0.8, 7.82, 16.613], [-1.303, 5.345, 16.567], [-5.254, 4.029, 16.586], [1.9, 4.669, 16.635], [-3.273, 9.854, 16.655], [-3.975, 6.767, 17.253], [-6.451, 6.189, 17.757], [-1.646, 7.783, 17.751], [-3.067, 4.054, 18.117], [-0.486, 3.31, 18.165], [-0.541, 10.213, 18.17], [-2.109, 1.15, 18.322], [0.537, 5.75, 18.679], [-2.823, 11.545, 18.691], [2.928, 6.823, 19.028], [-2.983, 8.854, 19.824], [-6.022, 7.85, 19.821], [0.186, 1.277, 19.824], [0.14, 8.186, 19.827], [-4.991, 4.761, 19.819], [-1.958, 5.77, 19.827], [-2.6, 2.641, 20.635], [-1.006, 10.376, 20.964], [-0.207, 3.715, 20.961], [2.432, 8.314, 21.335], [-3.285, 11.714, 21.486], [0.816, 6.151, 21.474], [-4.905, 9.567, 21.522], [-6.327, 5.836, 21.881], [-1.529, 7.426, 21.898], [-4.001, 6.854, 22.388]]}, "structure_relaxed_in_r2scan": {"lattice_angstrom": [[4.154, 8.308, 0.0], [-8.308, 4.154, 0.0], [-1.926, -1.257, 39.893]], "species": ["Hf", "Hf", "Hf", "Hf", "Hf", "Hf", "Hf", "Si", "Si", "Si", "Hf", "Hf", "Si", "Hf", "Si", "Si", "Hf", "Hf", "Hf", "Hf", "Hf", "Hf", "As", "Hf", "As", "As", "As", "As", "Hf", "In", "In", "In", "In", "In", "As", "As", "As", "As", "As", "Ga", "Ga", "Ga", "Ga", "Ga", "As", "As", "As", "As", "As", "In", "In", "In", "In", "In", "As", "As", "As", "As", "As", "Ga", "Ga", "Ga", "Ga", "Ga", "As", "As", "As", "As", "As", "In", "In", "In", "In", "In", "As", "As", "As", "As", "As", "Ga", "Ga", "Ga", "Ga", "Ga", "As", "As", "As", "As", "As", "In", "In", "In", "In", "In", "As", "As", "As", "As", "As", "Ga", "Ga", "Ga", "Ga", "Ga", "As", "As", "As", "As", "Hf", "As", "Hf", "Hf", "Hf", "Hf", "Hf", "Hf", "Hf", "Si", "Si", "Si", "Hf", "Hf", "Si", "Si", "Si", "Hf", "Hf", "Hf", "Hf", "Hf", "Hf", "Hf", "Hf", "Si", "Si", "Si", "Hf", "Hf", "Si", "Si", "Si", "Hf", "Hf", "Hf", "Hf", "Hf", "Hf", "Hf", "Hf", "Si", "Si", "Si", "Hf", "Hf", "Si", "Si", "Si", "Hf"], "cartesian_positions_angstrom": [[-2.797, 5.018, -16.88], [0.351, 6.057, -16.888], [-1.781, 1.812, -16.847], [-6.843, 7.026, -16.823], [-4.984, 2.541, -16.787], [-4.722, 9.545, -16.798], [-7.641, 4.029, -15.887], [2.297, 7.369, -15.424], [-5.145, 4.897, -15.4], [-2.572, 9.609, -15.146], [-4.098, 7.351, -15.19], [0.011, 8.741, -15.14], [-1.536, 6.539, -15.047], [-0.67, 3.926, -15.0], [-3.165, 3.05, -14.935], [1.847, 4.692, -14.914], [-1.457, 1.213, -13.706], [-6.654, 6.442, -13.534], [-4.574, 10.075, -13.424], [-5.391, 2.85, -13.385], [0.482, 6.303, -13.251], [-2.94, 5.123, -13.197], [-7.654, 4.107, -12.894], [-2.04, 8.168, -12.818], [-4.478, 7.434, -12.486], [0.447, 8.974, -12.394], [-0.69, 3.575, -12.311], [-4.451, 4.11, -11.212], [-2.464, 2.288, -10.641], [1.729, 4.631, -10.916], [-2.032, 9.898, -10.323], [-2.001, 6.66, -10.283], [-6.178, 6.061, -9.98], [2.192, 7.516, -10.228], [-0.292, 2.005, -8.824], [-4.143, 10.43, -8.747], [0.109, 6.22, -8.736], [0.062, 10.294, -8.588], [-4.017, 6.28, -8.52], [-4.139, 4.123, -7.254], [-4.185, 8.378, -7.264], [-0.023, 0.006, -7.318], [-0.005, 4.093, -7.394], [0.009, 8.231, -7.229], [-6.249, 4.168, -5.938], [2.037, 4.154, -5.943], [2.092, 8.293, -5.896], [-2.045, 4.145, -5.929], [-2.092, 8.318, -5.904], [-2.077, 10.385, -4.323], [-6.231, 6.231, -4.323], [2.077, 6.231, -4.323], [-2.077, 2.077, -4.323], [-2.077, 6.231, -4.323], [-4.154, 2.077, -2.726], [-4.154, 6.231, -2.726], [-4.154, 10.385, -2.726], [0.0, 2.077, -2.726], [0.0, 6.231, -2.726], [-4.154, 4.154, -1.363], [-4.154, 8.308, -1.363], [0.0, 0.0, -1.363], [0.0, 4.154, -1.363], [0.0, 8.308, -1.363], [-6.231, 4.154, 0.0], [2.077, 4.154, 0.0], [2.077, 8.308, 0.0], [-2.077, 4.154, 0.0], [-2.077, 8.308, 0.0], [-2.077, 10.385, 1.597], [-6.231, 6.231, 1.597], [2.077, 6.231, 1.597], [-2.077, 2.077, 1.597], [-2.077, 6.231, 1.597], [-4.154, 2.077, 3.195], [-4.154, 6.231, 3.195], [-4.154, 10.385, 3.195], [0.0, 2.077, 3.195], [0.0, 6.231, 3.195], [-4.154, 4.154, 4.557], [-4.154, 8.308, 4.557], [0.0, 0.0, 4.557], [0.0, 4.154, 4.557], [0.0, 8.308, 4.557], [-6.22, 4.158, 5.969], [2.062, 4.057, 5.901], [2.075, 8.362, 5.867], [-2.087, 4.223, 5.954], [-2.071, 8.275, 5.918], [1.952, 6.222, 7.313], [-2.009, 2.112, 7.484], [-1.989, 10.334, 7.515], [-2.163, 6.286, 7.636], [-6.266, 6.206, 7.643], [-4.275, 10.294, 8.832], [0.022, 6.229, 9.071], [-4.036, 2.054, 9.16], [-0.047, 2.162, 9.246], [-4.212, 6.38, 9.335], [-4.084, 12.327, 10.195], [0.385, 8.222, 10.498], [-4.967, 8.671, 10.557], [-4.027, 4.199, 10.584], [0.425, 4.316, 10.625], [-2.069, 11.272, 11.182], [2.734, 7.209, 12.072], [-1.565, 7.487, 12.151], [-6.434, 5.942, 12.229], [-3.984, 6.647, 12.444], [-2.513, 2.428, 12.731], [1.875, 4.521, 12.948], [-2.979, 9.728, 13.075], [-1.445, 4.798, 13.158], [-4.775, 3.682, 13.292], [-0.331, 1.18, 13.407], [0.573, 8.456, 13.353], [2.941, 6.81, 14.748], [0.425, 6.017, 14.678], [-7.05, 3.522, 14.753], [-4.511, 8.331, 14.815], [-1.945, 7.502, 14.926], [-6.045, 6.151, 14.941], [-3.465, 5.298, 14.907], [-0.047, 3.314, 15.215], [-0.906, 9.959, 15.214], [-2.556, 2.514, 15.675], [-0.128, 0.582, 16.64], [0.793, 7.83, 16.603], [-1.326, 5.323, 16.556], [-5.215, 4.026, 16.582], [1.905, 4.656, 16.656], [-3.257, 9.837, 16.662], [-3.975, 6.769, 17.272], [-6.445, 6.165, 17.778], [-1.639, 7.762, 17.774], [-3.058, 4.026, 18.159], [-0.481, 3.306, 18.174], [-0.537, 10.206, 18.179], [-2.11, 1.153, 18.301], [0.526, 5.756, 18.678], [-2.818, 11.549, 18.692], [2.928, 6.819, 19.017], [-2.984, 8.84, 19.84], [-6.012, 7.836, 19.836], [0.172, 1.269, 19.837], [0.154, 8.188, 19.837], [-4.99, 4.761, 19.836], [-1.962, 5.773, 19.838], [-2.598, 2.631, 20.658], [-1.007, 10.361, 20.992], [-0.198, 3.697, 20.989], [2.434, 8.303, 21.371], [-3.287, 11.715, 21.506], [0.811, 6.15, 21.495], [-4.918, 9.592, 21.51], [-6.338, 5.846, 21.885], [-1.536, 7.444, 21.901], [-3.999, 6.836, 22.408]]}}, {"contact_face": "(10-11)", "contact_strains_percent": [5.7, -5.0], "area_angstrom2": 69.0, "formula": "As37Ga16Hf37In16Si18", "electron_barrier_eV": -0.05, "hole_barrier_eV": 0.57, "interface_energy_J_per_m2": 0.32, "rough_electron_barriers_at_the_semiconductors_upper_and_lower_faces_from_the_field_in_its_middle_eV": [-0.34, 0.25], "k_mesh": [4, 4, 1], "largest_force_eV_per_angstrom": 0.075, "relaxation_settled": true, "thickest_mixed_layer_angstrom": 1.3, "contact_atoms": 55, "contact_atoms_over_3.6_angstrom_from_the_semiconductors": 30, "structure_from_the_learned_potential": {"lattice_angstrom": [[-8.308, 0.0, 0.0], [-4.154, -8.308, 0.0], [-0.809, 0.063, 39.459]], "species": ["Hf", "Hf", "Si", "Hf", "Hf", "Si", "Si", "Hf", "Hf", "Hf", "As", "As", "As", "Hf", "Hf", "As", "Hf", "In", "As", "In", "In", "As", "As", "As", "In", "Ga", "Ga", "Ga", "Ga", "As", "As", "As", "As", "In", "In", "In", "In", "As", "As", "As", "As", "Ga", "Ga", "Ga", "Ga", "As", "As", "As", "As", "In", "In", "In", "In", "As", "As", "As", "As", "Ga", "Ga", "Ga", "Ga", "As", "As", "As", "As", "In", "In", "In", "In", "As", "As", "As", "As", "Ga", "Ga", "Ga", "Ga", "As", "As", "Hf", "Hf", "As", "As", "As", "Hf", "Hf", "Hf", "Si", "Hf", "Si", "Hf", "Si", "Hf", "Hf", "Si", "Hf", "Hf", "Si", "Hf", "Si", "Hf", "Hf", "Si", "Hf", "Si", "Hf", "Hf", "Si", "Hf", "Hf", "Si", "Hf", "Hf", "Si", "Hf", "Si", "Hf", "Hf", "Si", "Hf", "Si", "Hf", "Hf", "Si"], "cartesian_positions_angstrom": [[-7.563, -3.552, -15.518], [-1.267, 0.447, -15.472], [-11.101, -7.084, -14.976], [-4.432, -4.966, -14.783], [-2.432, -2.381, -14.428], [-5.293, -2.365, -14.433], [-6.891, -5.941, -14.13], [-4.366, 0.131, -13.988], [-7.389, -1.038, -13.452], [-9.662, -5.392, -13.429], [-8.65, -3.15, -12.861], [-1.888, -0.383, -12.734], [-3.488, -3.962, -12.399], [-4.409, -6.607, -12.355], [-6.247, -4.057, -12.382], [-6.223, 0.588, -11.669], [-4.353, -1.53, -11.652], [-7.772, -6.687, -11.144], [-5.598, -5.5, -10.188], [-6.515, -2.513, -9.93], [-10.538, -3.53, -9.872], [-8.814, -6.184, -8.653], [-4.174, -1.736, -8.886], [-8.606, -2.184, -8.535], [-11.585, -6.302, -8.814], [-8.33, -4.216, -7.185], [-4.14, -3.96, -7.471], [-4.194, 0.152, -7.28], [0.001, -0.023, -7.304], [-2.139, -4.136, -5.903], [-6.179, -4.16, -5.986], [-6.244, -0.037, -5.893], [-2.087, 0.027, -5.959], [-10.385, -6.231, -4.323], [-6.231, -6.231, -4.323], [-6.231, -2.077, -4.323], [-2.077, -2.077, -4.323], [-8.308, -6.231, -2.726], [-4.154, -6.231, -2.726], [-4.154, -2.077, -2.726], [-8.308, -2.077, -2.726], [-8.308, -4.154, -1.363], [-4.154, -4.154, -1.363], [-4.154, 0.0, -1.363], [0.0, 0.0, -1.363], [-2.077, -4.154, 0.0], [-6.231, -4.154, 0.0], [-6.231, 0.0, 0.0], [-2.077, 0.0, 0.0], [-10.385, -6.231, 1.597], [-6.231, -6.231, 1.597], [-6.231, -2.077, 1.597], [-2.077, -2.077, 1.597], [-8.308, -6.231, 3.195], [-4.154, -6.231, 3.195], [-4.154, -2.077, 3.195], [-8.308, -2.077, 3.195], [-8.308, -4.154, 4.557], [-4.154, -4.154, 4.557], [-4.154, 0.0, 4.557], [0.0, 0.0, 4.557], [-2.087, -4.083, 5.988], [-6.222, -4.077, 5.896], [-6.265, -0.113, 5.925], [-2.038, -0.019, 5.942], [-10.523, -6.294, 7.404], [-6.27, -6.163, 7.387], [-6.179, -2.137, 7.675], [-1.939, -1.996, 7.678], [-8.39, -6.369, 8.866], [-4.047, -2.058, 9.25], [-4.411, -6.008, 9.279], [-8.168, -2.179, 9.455], [-11.34, -8.082, 9.646], [-8.936, -4.433, 10.224], [-3.141, -4.087, 10.338], [-4.063, 0.076, 10.504], [-10.383, -6.886, 11.722], [-7.327, -5.31, 11.947], [-4.869, -6.513, 12.04], [-7.633, -1.077, 12.212], [-1.928, -0.656, 12.188], [-5.142, -1.595, 12.837], [-3.67, -4.327, 12.858], [-8.202, -7.629, 13.266], [-6.217, -3.711, 13.662], [-9.416, -4.822, 13.667], [-11.051, -7.238, 14.068], [-2.95, -2.28, 14.308], [-8.448, -2.434, 14.482], [-5.192, -8.103, 14.659], [-6.816, -6.03, 15.021], [-6.18, -1.187, 15.468], [-4.156, -5.291, 15.444], [-3.516, -0.383, 16.065], [-9.358, -6.497, 16.054], [-7.433, -4.034, 16.558], [-10.278, -3.983, 16.386], [-1.057, -1.471, 16.884], [-11.846, -7.631, 16.915], [-6.173, -6.878, 17.615], [-4.201, -2.837, 17.531], [-6.853, -2.067, 18.205], [-9.356, -8.187, 18.248], [-8.407, -5.687, 18.628], [-2.984, -5.669, 18.595], [-9.379, -3.175, 18.979], [-2.718, -0.985, 19.076], [-8.365, -0.223, 19.683], [-6.219, -4.48, 19.709], [-3.566, -3.728, 20.304], [-5.206, -1.534, 20.404], [-7.439, -7.34, 20.775], [-10.334, -7.332, 20.753], [-9.375, -4.821, 21.123], [-7.723, -2.632, 21.188], [-2.071, -1.876, 21.82], [-4.238, -6.145, 21.818], [-6.883, -5.388, 22.47], [-5.221, -3.21, 22.524], [-4.273, -0.692, 22.933], [-7.154, -0.689, 22.886], [-9.386, -6.491, 23.271], [-2.732, -4.298, 23.326]]}, "structure_relaxed_in_r2scan": {"lattice_angstrom": [[-8.308, 0.0, 0.0], [-4.154, -8.308, 0.0], [-0.822, 0.072, 39.516]], "species": ["Hf", "Hf", "Si", "Hf", "Hf", "Si", "Si", "Hf", "Hf", "Hf", "As", "As", "As", "Hf", "Hf", "As", "Hf", "In", "As", "In", "In", "As", "As", "As", "In", "Ga", "Ga", "Ga", "Ga", "As", "As", "As", "As", "In", "In", "In", "In", "As", "As", "As", "As", "Ga", "Ga", "Ga", "Ga", "As", "As", "As", "As", "In", "In", "In", "In", "As", "As", "As", "As", "Ga", "Ga", "Ga", "Ga", "As", "As", "As", "As", "In", "In", "In", "In", "As", "As", "As", "As", "Ga", "Ga", "Ga", "Ga", "As", "As", "Hf", "Hf", "As", "As", "As", "Hf", "Hf", "Hf", "Si", "Hf", "Si", "Hf", "Si", "Hf", "Hf", "Si", "Hf", "Hf", "Si", "Hf", "Si", "Hf", "Hf", "Si", "Hf", "Si", "Hf", "Hf", "Si", "Hf", "Hf", "Si", "Hf", "Hf", "Si", "Hf", "Si", "Hf", "Hf", "Si", "Hf", "Si", "Hf", "Hf", "Si"], "cartesian_positions_angstrom": [[-7.551, -3.571, -15.553], [-1.243, 0.434, -15.504], [-11.092, -7.077, -15.009], [-4.43, -4.971, -14.816], [-2.427, -2.373, -14.464], [-5.252, -2.385, -14.459], [-6.879, -5.971, -14.185], [-4.352, 0.127, -14.007], [-7.362, -1.054, -13.521], [-9.674, -5.413, -13.432], [-8.628, -3.158, -12.939], [-1.863, -0.362, -12.733], [-3.496, -3.961, -12.471], [-4.32, -6.606, -12.368], [-6.239, -4.06, -12.409], [-6.18, 0.518, -11.714], [-4.295, -1.542, -11.684], [-7.847, -6.612, -11.145], [-5.622, -5.514, -10.229], [-6.474, -2.517, -9.939], [-10.448, -3.603, -9.924], [-8.879, -6.186, -8.643], [-4.115, -1.772, -8.871], [-8.572, -2.172, -8.555], [-11.655, -6.272, -8.814], [-8.323, -4.207, -7.202], [-4.134, -3.987, -7.466], [-4.224, 0.134, -7.286], [-0.023, -0.005, -7.327], [-2.125, -4.134, -5.888], [-6.172, -4.158, -5.965], [-6.27, -0.032, -5.892], [-2.108, 0.024, -5.951], [-10.385, -6.231, -4.323], [-6.231, -6.231, -4.323], [-6.231, -2.077, -4.323], [-2.077, -2.077, -4.323], [-8.308, -6.231, -2.726], [-4.154, -6.231, -2.726], [-4.154, -2.077, -2.726], [-8.308, -2.077, -2.726], [-8.308, -4.154, -1.363], [-4.154, -4.154, -1.363], [-4.154, 0.0, -1.363], [0.0, 0.0, -1.363], [-2.077, -4.154, 0.0], [-6.231, -4.154, 0.0], [-6.231, 0.0, 0.0], [-2.077, 0.0, 0.0], [-10.385, -6.231, 1.597], [-6.231, -6.231, 1.597], [-6.231, -2.077, 1.597], [-2.077, -2.077, 1.597], [-8.308, -6.231, 3.195], [-4.154, -6.231, 3.195], [-4.154, -2.077, 3.195], [-8.308, -2.077, 3.195], [-8.308, -4.154, 4.557], [-4.154, -4.154, 4.557], [-4.154, 0.0, 4.557], [0.0, 0.0, 4.557], [-2.089, -4.035, 5.954], [-6.223, -4.095, 5.899], [-6.264, -0.104, 5.924], [-2.046, -0.018, 5.929], [-10.55, -6.232, 7.336], [-6.235, -6.186, 7.413], [-6.173, -2.153, 7.66], [-1.957, -1.976, 7.68], [-8.416, -6.372, 8.79], [-4.059, -2.08, 9.254], [-4.336, -6.121, 9.264], [-8.196, -2.191, 9.404], [-11.239, -8.178, 9.652], [-8.926, -4.45, 10.192], [-3.125, -4.127, 10.336], [-4.15, 0.096, 10.455], [-10.424, -6.877, 11.723], [-7.352, -5.26, 11.957], [-4.926, -6.462, 12.081], [-7.625, -1.063, 12.335], [-1.885, -0.642, 12.203], [-5.126, -1.631, 12.869], [-3.628, -4.328, 12.87], [-8.189, -7.629, 13.233], [-6.187, -3.736, 13.74], [-9.36, -4.803, 13.738], [-11.0, -7.206, 14.097], [-2.886, -2.292, 14.325], [-8.406, -2.443, 14.575], [-5.146, -8.104, 14.664], [-6.807, -6.065, 15.059], [-6.148, -1.183, 15.5], [-4.147, -5.279, 15.48], [-3.493, -0.354, 16.052], [-9.338, -6.503, 16.086], [-7.424, -4.05, 16.594], [-10.27, -3.969, 16.409], [-1.056, -1.461, 16.912], [-11.841, -7.636, 16.949], [-6.161, -6.877, 17.653], [-4.199, -2.84, 17.557], [-6.848, -2.066, 18.225], [-9.341, -8.206, 18.259], [-8.409, -5.701, 18.678], [-2.966, -5.641, 18.585], [-9.368, -3.172, 19.008], [-2.701, -0.984, 19.101], [-8.37, -0.225, 19.719], [-6.213, -4.482, 19.738], [-3.578, -3.733, 20.327], [-5.211, -1.531, 20.429], [-7.435, -7.349, 20.818], [-10.326, -7.315, 20.754], [-9.373, -4.798, 21.164], [-7.729, -2.618, 21.224], [-2.065, -1.883, 21.84], [-4.246, -6.144, 21.838], [-6.886, -5.406, 22.526], [-5.228, -3.222, 22.541], [-4.263, -0.706, 22.962], [-7.143, -0.688, 22.917], [-9.394, -6.497, 23.291], [-2.738, -4.312, 23.377]]}}], "notes_on_the_results": {"notes": ["in cells 1 and 2 the two interfaces together are rich in the semiconductor's anions, as the search could choose among a face's endings and add atoms; a real contact with fewer to draw on could have another barrier", "at electron barriers under 0.17 eV the Fermi level is inside r²SCAN's own conduction band, whose electrons may hold the barrier up", "in 1 of its 2 cells the two crystals have mixed, so the interface isn't abrupt: the barrier there is that of the mixed layer found, and not of the contact's own crystal and face, and the interface energy includes the heat of that reaction, as far as this thin cell and short search let it go", "the search could add or remove atoms at the chemical potentials given, as if from a reservoir, and the interface energy includes what that gained; had the two crystals been their only source, with pure elements left over or the alloy's proportions shifted, the same cells would give 0.98 J/m², or less if those elements reacted in turn", "along (001) this ordered alloy is a stack of pure planes, and the search tried only three of each face's four endings, so which parent compound's layer meets the contact, and a surplus of up to a plane, may come from that limit or from only a slight preference", "the calculated gap is 0.2 to 0.4 eV narrower than the measured one"]}, "run_times": ["structure search with the learned potential PET-MAD, 2 runs (124 to 158 atoms): 588 to 768 s each on 16 vCPUs (AMD EPYC).", "r²SCAN relaxation of a contact's cell in our DFT code (158 atoms): 124 s on 32 vCPUs (AMD EPYC).", "r²SCAN single point of a contact's cell in our DFT code, 2 runs (124 to 158 atoms): 110 to 170 s each on 32 vCPUs (AMD EPYC).", "r²SCAN single point of the bulk semiconductor in our DFT code (4 atoms): 7 s on 16 vCPUs (Intel Xeon).", "r²SCAN single points of the bulk references in our DFT code, 5 runs (1 to 16 atoms): 4 to 66 s each on 8 vCPUs (AMD EPYC, Intel Xeon).", "r²SCAN single points of the bulk references in our DFT code, 2 runs (2 atoms): 4 to 6 s each on 16 vCPUs (AMD EPYC).", "r²SCAN relaxation of a contact's cell in our DFT code (124 atoms): 165 s on 16 vCPUs (AMD EPYC)."]}